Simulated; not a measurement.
{"fragment": "CH3CHC(O)CHCCHCHC", "formula": "C8H7O", "face": "Ru(0001)", "about": "Part of a network of reactions for the thermal atomic layer deposition of Ru on itself. The slab was cut from the crystal at rev-vdW-DF2's lattice (a = 2.711, c = 4.276 Å), and is 6.4 Å thick, with its lowest 50% of atoms held. In rev-vdW-DF2's tests of this slab with Cl, CO and an adatom, a finer k-mesh than the energies' moved an energy of adsorption by up to 0.01 eV (0.5%), a wider cell (where the site was the same) by 0.01 eV (0.6%), and more held layers by 0.07 eV (3.3%), where the percentages are of those energies' mean size.", "method": "Plane-wave PAW DFT. rev-vdW-DF2 made the structures and vibrations, from starts that learned potentials proposed, and r²SCAN+rVV10, optB88-vdW and RPBE are single points on those structures. optB88-vdW is close kin to rev-vdW-DF2, so their agreement shows little, and RPBE has no dispersion, so it binds large fragments too weakly. A star marks what is adsorbed. Each fragment is alone in its cell on a clean face, where a film that grows is crowded and rough. Energies are electronic, with no zero-point energy unless they say so. The slab is Ru64, with its lowest 32 atoms held, in a cell of 1.02 nm² by 22.5 Å, with a dipole correction. Its k-mesh is 2×2 shifted for structures and 3×3 shifted for energies, which are extrapolated from a Gaussian smearing of 0.2 eV. Each energy had a search for lower electronic states. rev-vdW-DF2's also tested for a magnet, and the other methods have spin only where it found one. Free molecules and solids were relaxed in rev-vdW-DF2 too, in cells and meshes of their own, and each method has one cutoff for them and the slab. Atoms count as bonded within 1.22 times the sum of their covalent radii plus 0.1 Å, and hollows of different stacking aren't told apart. Wavenumbers are with the slab held still, so by the reduced mass the stretch of a bond to one of its atoms is too low, by up to about half where that atom is much the lighter.", "search": "The learned potential PET-MAD relaxed 112 starts, which were made by docking it at random sites. It then tried 96 changes to the lowest. Another learned potential relaxed 144 more starts. DFT relaxed 2 of the proposed structures.", "known_errors": ["Against 9 binding energies of H, O and small molecules on Ru, Rh and Ir, derived from measurements, the mean absolute error was 0.33 eV (29% of the mean size) in rev-vdW-DF2, 0.49 (43%) in r²SCAN+rVV10, 0.33 (29%) in optB88-vdW and 0.29 (25%) in RPBE. In rev-vdW-DF2, all of them were too strong. RPBE's error is mostly that of NH₃ and two alkanes, which it binds too weakly or not at all. In rev-vdW-DF2, 7 differences between them of over 0.2 eV (0.61 on average) were 25% off, and 100% had the right sign. So rev-vdW-DF2 missed our pass mark (0.2 eV and 25%, with differences under 50% off and 85% right in sign). Trends between faces are barely tested. No measured case had a halogen, a precursor or a large ligand, or was on Mo or a compound.", "A random 75 early fragments were searched again, about three times as hard and from another seed. In rev-vdW-DF2 that found a state over 0.1 eV lower (3% of a mean formation energy) in 6 of them, by at most 0.8 eV. The larger ones among them had had about 50 to 65 starts on PET-MAD, where later ones have 112."], "first_starts_that_became_something_else_on_PET-MAD": {"CH3CHC(O)CHCCCHC* + H*": 1, "cyclo[C(O)CH(CH3)CH(CHC)CCH]*": 1, "cyclo[C(CHCH3)CHCCHCHCO]*": 1, "[CH3][CH]1[C]([O])[CH][C][CH]2[CH][C]21*": 1, "others": 4}, "formation_energy_eV": {"reaction": "8 CH4(g) + H2O(g) → CH3CHC(O)CHCCHCHC* + 13.5 H2(g)", "rev-vdW-DF2": 6.2, "r²SCAN+rVV10": 6.94, "optB88-vdW": 6.37, "RPBE": 9.64, "range": "3.44 eV, 47% of their mean size (0.74 eV without RPBE)", "signs": "agree"}, "in_rev-vdW-DF2": {"bonded": "C to 3 Ru (×2); C to 1 Ru (×5); O to 1 Ru", "bonds_to_the_slab_Å": {"C1–Ru(s)": [1.99, 2.04, 2.07], "C2–Ru(s)": [2.26], "C4–Ru(s)": [2.31], "C6–Ru(s)": [2.07, 2.34, 2.42], "C7–Ru(s)": [2.13], "C9–Ru(s)": [2.53], "O10–Ru(s)": [2.07], "C11–Ru(s)": [2.19]}, "own_bonds_Å": {"C1–C2": 1.43, "C2–C4": 1.47, "C4–C6": 1.45, "C6–C7": 1.45, "C7–C9": 1.48, "C9–O10": 1.33, "C9–C11": 1.45, "C11–C13": 1.51}, "bader_charge_e": -1.42, "bader_charges_e": {"C1": -0.5, "C2": -0.08, "C4": -0.1, "C6": -0.27, "C7": -0.13, "C9": 0.6, "O10": -1.05, "C11": -0.12, "C13": 0.03}, "work_function_eV": {"clean": 5.3, "with_it": 4.54}, "d_band_centre_of_the_bonded_atoms_when_clean_eV": -1.46, "largest_move_of_a_slab_atom_Å": 0.12, "wavenumbers_cm-1": "88 112 180 203 234 270 304 322 332 366 376 397 436 447 510 520 554 570 631 707 759 778 806 840 858 965 973 1009 1044 1057 1116 1135 1154 1240 1278 1295 1332 1342 1350 1370 1428 2714 2908 2981 2999 3011 3025 3045", "poses_and_their_eV_above_it_on_the_structures_mesh": [["C to 3 Ru (×2); C to 1 Ru (×5); O to 1 Ru", 0.0], ["C to 3 Ru (×2); C to 1 Ru (×4); O to 1 Ru", 0.17]], "structure_Å": "C1 0.00 0.00 1.29; C2 -0.61 -0.99 2.13; H3 -1.41 -0.78 2.85; C4 0.16 -2.24 2.22; H5 -0.06 -2.95 3.02; C6 1.50 -2.11 1.68; C7 2.67 -2.86 2.08; H8 2.57 -3.74 2.72; C9 4.02 -2.26 2.07; O10 5.06 -3.08 2.08; C11 4.26 -0.84 2.21; H12 3.41 -0.28 2.62; C13 5.60 -0.42 2.76; H14 5.73 -0.75 3.81; H15 5.73 0.67 2.72; H16 6.46 -0.89 2.21; Ru(s) -0.01 1.60 0.11; Ru(s) 1.44 -0.79 0.08; Ru(s) -1.40 -0.83 0.02; Ru(s) -0.02 -3.14 0.11; Ru(s) 2.70 -3.16 -0.03; Ru(s) 4.09 -0.75 0.03; Ru(s) 5.42 -3.16 0.04"}, "run_times": ["a search for a fragment's poses with the learned potential PET-MAD (80 atoms): 516 s on 16 vCPUs (AMD EPYC).", "relaxations with a learned potential, and not DFT (80 atoms): 30 s on one shared H100.", "rev-vdW-DF2 relaxation of a slab, 3 runs (64 to 80 atoms): 29 to 117 s each on 16 vCPUs (AMD EPYC).", "rev-vdW-DF2 single point on a slab, with a search for lower electronic states, 3 runs (64 to 80 atoms): 16 to 310 s each on 16 vCPUs (AMD EPYC).", "r²SCAN+rVV10 single point on a slab, with a search for lower electronic states, 2 runs (64 to 80 atoms): 130 to 156 s each on 16 vCPUs (AMD EPYC).", "optB88-vdW single point on a slab, with a search for lower electronic states, 2 runs (64 to 80 atoms): 32 to 51 s each on 16 vCPUs (AMD EPYC).", "RPBE single point on a slab, with a search for lower electronic states, 2 runs (64 to 80 atoms): 24 to 50 s each on 16 vCPUs (AMD EPYC).", "rev-vdW-DF2 force constants of an adsorbate by finite differences in the DFT code, 3 runs (80 atoms): 398 to 670 s each on 16 vCPUs (AMD EPYC)."]}